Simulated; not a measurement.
{"formula": "Ta2MnRh", "space_group": "P4/mmm", "property": "optical response and colour of a metal", "method": {"name": "r²SCAN", "program": "dft", "known_error": "In our tests on 21 metals, its reflectance near 633 nm missed the measured one by 4 percentage points in the median, but by 19 to 28 in copper, TiN and AuAl₂, and in an earlier test by 38 in VN."}, "notes": ["The spectrum is that of independent particles, without local fields or spin–orbit coupling. The free electrons' damping isn't calculated, but taken as 0.1 eV. The transitions between bands are smeared by 0.1 eV, and their lifetimes, which would smooth peaks and dips, are left out.", "A reflectance is a flat surface's at normal incidence, and the colour is that of its mirror reflection in daylight. They and ε are means over polarisations. The film is free-standing and has that mean ε, and the sunlight is AM1.5G. The sphere is far smaller than the wavelength, and a value for a range is a mean over photon energy.", "These are the figures of the magnetic order that is given, and can change much with that order. The plasma energy and colour can be far off if the moments are false.", "The lowest plasmon is taken as the first energy at which ε₁ rises through zero with an ε₂ under 2, or under 5 if that zero is sharp. The strongest peak of energy loss can lie far higher. Over 8 eV ε₁ often grazes zero, so the plasmon can be many eV wide, and another zero could have counted. Its energy hasn't been tested against measurement.", "The remaining notes are on the crystal's structure and ground state.", "r²SCAN can give a metal moments that are too large, or that the real one lacks, and can choose the wrong order."], "values": {"unscreened_plasma_energy_of_free_electrons_eV": 5.01, "least_unscreened_plasma_energy_over_polarisations_eV": 4.04, "polarisation_of_plasmon_and_onset": "across c", "lowest_plasmon_eV": 16.31, "interband_onset_eV": null, "reflectance_percent": {"450 nm": 58, "550 nm": 57, "633 nm": 56, "650 nm": 56}, "permittivity_at_633_nm": {"ε1": 6.9, "ε2": 29}, "interband_ε2": {"0.5 eV": 52, "0.75 eV": 37, "1 eV": 37, "1.25 eV": 29, "1.5 eV": 25, "2 eV": 29, "3 eV": 21, "5 eV": 11}, "colour_CIELAB": {"L*": 80, "a*": 0, "b*": 0, "C*": 0}, "sunlight_absorbed_by_an_opaque_piece_percent": 40, "daylight_through_a_10_nm_film_percent": 15, "width_of_hyperbolic_range_eV": 0.0, "absorption_of_a_small_sphere_in_water_um2_per_um3": {"400 to 700 nm": 10, "700 to 1350 nm": 4.8}, "mean_interband_ε2_from_800_to_2500_nm": 34}, "structure": {"cell": {"a": 2.878, "c": 7.613}, "sites": [["Ta", "2g", 0, 0, 0.2518], ["Mn", "1c", 0.5, 0.5, 0], ["Rh", "1d", 0.5, 0.5, 0.5]], "relaxed_in": "r²SCAN", "starting_structure": "a calculated one from the Alexandria database"}, "ground_state": {"method": "r²SCAN", "program": "dft", "energy_above_hull_meV_per_atom": 129, "magnetic_order": "ferromagnetic"}, "notes_on_the_results": {"notes": ["The free electrons' plasma energy is 5.01 eV (5.4 across c and 4.0 along c). The plasmon is given for light polarised across c, where the crystal conducts best. That polarisation's ε₁ first rises through zero at 1.22 eV, but with an ε₂ of 28 that is too damped to count as a plasmon. The lowest zero that is sharp, or has little loss, is the plasmon at 16.31 eV.", "For light polarised across c, the ε₂ of the transitions between bands is already over 1 at 0.3 eV, the lowest energy that is looked at, so no onset is given. A clear window, in which it stays under 1 just above the plasmon, is looked for only where the plasmon lies under 5 eV.", "The absorption of a small sphere of it in water has no strong, clear peak between 0.5 and 5 eV, but rises to 45 μm² per μm³ by 5 eV. The sphere's plasmon needs ε₁ near −3.5 and a small ε₂.", "From 4.19 eV to 5.37 eV, ε₁ is negative for one polarisation and positive for another, and that is the widest of several such stretches. But to count as hyperbolic it has to be larger in size than ε₂ in both, and no such range is 0.05 eV wide. Within that stretch it comes nearest at 4.92 eV, where ε is −3.9 + 11i across c and 2.2 + 12i along c."]}, "run_times": {"this_property": ["r²SCAN single point with independent-particle optics (4 atoms, 3,072 k-points, 1,536-point k-mesh for the optics, 72 bands, k·p interpolation between the k-points, spin-polarised): 76 s on 4 vCPUs (AMD EPYC)."]}}